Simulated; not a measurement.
{"formula": "TiFeRuGa", "space_group": "I-4m2", "property": "Mössbauer parameters", "of": {"nucleus": "99Ru"}, "method": {"name": "r²SCAN", "program": "dft", "known_error": "In our tests its isomer shifts missed 11 measured ones by 0.06 mm/s on average, of a range of 1.9."}, "notes": ["The parameters are for atoms at rest. Velocities are for the γ ray of 89.4 keV. The coupling is eQVzz, for the excited level's tabulated quadrupole moment Q of +231 mb (Stone, IAEA, INDC(NDS)-0833, 2021).", "The hyperfine field rests on the calculated magnetic order, leaves out its orbital and dipolar parts, which can be as large, and isn't given as a value. In our tests on two oxides, with parallel spins, it was 0.9 and 2.9 times the measured one.", "The isomer shift is against Ru metal, from the density at the nucleus by a straight line that is fitted to the measured shifts of 11 sites. Four of those are complex ions, which we calculated in salts of our own choice. We haven't compared this nucleus's calculated couplings with measured ones.", "The gradients are those of the magnetic state, whose order, uneven filling of the orbitals or slight distortion can give a site a gradient or an asymmetry that the structure's symmetry forbids.", "The remaining notes are on the crystal's structure and ground state.", "r²SCAN puts the magnetic metals Cr, Fe and Co too low in energy beside many of their compounds, so one that has been made can seem unstable, most of all where that element is among its competing phases.", "A non-collinear magnetic order, of which none was calculated, may be lower.", "r²SCAN can give a metal moments that are too large, or that the real one lacks, and can choose the wrong order."], "caution": "The crystal's structure or ground state is in some doubt; see the notes after the results.", "structure": {"cell": {"a": 4.161, "c": 6.188}, "sites": [["Ti", "2a", 0, 0, 0], ["Fe", "2c", 0, 0.5, 0.25], ["Ru", "2d", 0, 0.5, 0.75], ["Ga", "2b", 0, 0, 0.5]], "relaxed_in": "r²SCAN", "starting_structure": "a calculated one from the Open Quantum Materials Database"}, "values": {"sites": {"Ru": {"isomer_shift_mm_per_s": -0.25, "quadrupole_coupling_mm_per_s": 0.05, "Vzz_1e21_V_per_m2": 0.68, "asymmetry": 0, "Vzz_axis": "along c", "contact_hyperfine_field_T": null}}}, "ground_state": {"method": "r²SCAN", "program": "dft", "energy_above_hull_meV_per_atom": 89, "magnetic_order": "antiferromagnetic"}, "notes_on_the_results": {"notes": ["At Ru the calculation gives a contact hyperfine field of zero.", "By Löwdin's projections, Ru's d orbitals hold 7.51 electrons, and dxy + dx²−y² − (dxz + dyz)/2 − dz² is −0.04, with z along the axis of Vzz. These counts move charge from anions to cations, so they compare only between sites with like neighbours, and to about 0.03 electron. A positive imbalance makes Vzz more positive, but uneven p orbitals, which aren't counted, often outweigh it.", "The remaining notes are on the crystal's structure and ground state.", "The crystal's relaxation began in space group F-43m with 4 atoms in the primitive cell, and didn't keep that symmetry.", "Against the structure on which the magnetic orders were first compared, the lowest one's relaxation strains the crystal by up to 3.7%."]}, "run_times": {"this_property": ["r²SCAN single point with electric field gradients, 2 runs (16 atoms, spin-polarised): 59 s (392 k-points) and 1.8 min (864 k-points) on 16 vCPUs (AMD EPYC).", "r²SCAN single point (16 atoms, 1,024 k-points, spin-polarised): 2.2 min on 16 vCPUs (AMD EPYC).", "Together these used 79 vCPU-minutes."]}}